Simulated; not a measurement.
{"material": "amorphous Sb₂₁Te₇₉", "family": "chalcogenide glasses", "design": {"Ge": 0, "As": 0, "Sb": 21, "Si": 0, "Ga": 0, "chalcogens": {"Te": 100}}, "nominal_atomic_percent": {"Sb": 21, "Te": 79.0}, "method": "One small cell of this glass, which a learned potential quenched from the melt. r²SCAN-D3 in the DFT code relaxed the atoms without spin, in a cell whose volume the potential had set, and HSE06 was run on the result. A gap lies between a cell's highest filled and lowest empty levels at Γ. The gap without tail states leaves about four orbitals per hundred atoms out of each band. The formation energy is from the elements' crystals, with no correction. The quench is many orders of magnitude faster than any real melt's, and the glass has no hydrogen or pores, so a deposited film may be denser or lighter. This composition may crystallise or unmix when it is really melted. In tests r²SCAN-D3 lowered the potential's resting cells by 20 to 75 meV/atom, so the potential's structures are approximate. No glass with Sb and without Ge was compared with measurements. In such selenides this potential has given Sb four Se at 2.72 Å, where measured Ge–Ga–Sb–Se glasses have three at 2.58 Å, so this network may be its artefact.", "check_against_measurements": "None of these values has been checked against measurements.", "atoms_in_the_cell": {"Sb": 16, "Te": 62}, "shows_crystalline_order": false, "formation_energy_ev_per_atom": 0.033, "r2scan_gap_ev": 0.24, "r2scan_gap_without_tail_states_ev": 0.871, "hse06_gap_ev": 0.335, "hse06_gap_without_tail_states_ev": 1.118, "relaxation": {"converged": true, "steps": 35, "energy_change_ev": -3.927, "largest_force_left_ev_per_angstrom": 0.054}, "structure_from_the_learned_potential": {"cubic_cell_side_angstrom": 13.925, "positions_angstrom": {"Sb": [[4.401, 9.975, 5.567], [7.867, 9.104, 3.472], [6.651, 1.662, 7.694], [4.43, 1.118, 13.088], [3.218, 5.709, 12.654], [0.045, 7.519, 2.799], [10.345, 13.332, 9.853], [10.902, 0.939, 1.391], [4.124, 7.842, 2.085], [0.647, 0.624, 11.108], [7.278, 13.563, 2.874], [0.794, 1.509, 1.956], [5.256, 5.226, 7.614], [3.102, 1.044, 5.636], [7.239, 6.923, 12.985], [12.676, 6.163, 6.702]], "Te": [[9.887, 5.694, 2.904], [6.572, 11.296, 9.877], [12.445, 4.574, 3.697], [3.495, 7.34, 4.886], [5.8, 3.951, 12.077], [10.068, 7.445, 6.515], [4.579, 8.301, 12.86], [11.671, 10.106, 7.281], [4.225, 3.405, 9.587], [8.822, 5.117, 5.524], [2.141, 7.573, 9.066], [1.8, 4.907, 6.801], [12.657, 3.479, 1.008], [5.534, 3.002, 5.321], [11.362, 8.036, 13.686], [5.325, 7.67, 9.315], [9.607, 12.08, 2.088], [1.434, 2.543, 8.371], [11.8, 9.245, 2.244], [12.675, 0.247, 3.442], [10.65, 11.391, 4.839], [0.119, 8.7, 5.377], [8.794, 2.732, 11.6], [2.35, 10.219, 8.298], [0.544, 6.991, 13.018], [7.393, 13.626, 13.778], [9.652, 4.908, 13.313], [3.174, 5.22, 1.48], [10.564, 12.149, 12.458], [11.495, 1.829, 11.27], [13.137, 7.734, 9.117], [12.852, 1.727, 7.24], [1.396, 3.223, 4.305], [1.629, 9.477, 1.399], [6.99, 8.821, 6.166], [3.039, 11.154, 10.956], [6.2, 11.085, 13.519], [12.573, 10.492, 11.507], [0.429, 13.082, 13.64], [8.647, 9.329, 13.69], [13.195, 12.257, 9.377], [9.186, 10.687, 8.877], [1.538, 11.273, 4.124], [4.9, 1.937, 1.923], [11.53, 3.923, 8.29], [7.881, 4.389, 8.396], [13.407, 4.803, 11.667], [9.281, 0.89, 6.791], [10.987, 6.208, 10.916], [3.237, 12.373, 13.88], [6.818, 6.661, 2.488], [8.9, 2.11, 3.092], [7.257, 3.417, 0.965], [8.129, 12.449, 5.834], [5.55, 10.683, 2.927], [1.977, 2.695, 12.805], [3.188, 13.579, 3.06], [8.023, 7.331, 10.225], [0.891, 13.038, 6.269], [3.309, 13.774, 10.123], [7.325, 0.083, 10.414], [5.137, 13.091, 6.795]]}}, "structure_relaxed_by_dft": {"cubic_cell_side_angstrom": 13.925, "positions_angstrom": {"Sb": [[4.204, 9.904, 5.782], [7.739, 9.002, 3.846], [6.306, 2.044, 7.826], [4.828, 1.342, 13.152], [3.532, 5.831, 12.669], [0.511, 6.907, 1.982], [10.1, 13.305, 9.78], [11.392, 0.538, 1.285], [4.076, 8.12, 2.099], [0.58, 0.924, 11.221], [7.636, 13.537, 2.746], [1.186, 1.4, 1.609], [4.921, 5.614, 7.508], [3.171, 0.801, 5.597], [7.397, 7.101, 13.486], [12.51, 5.687, 6.365]], "Te": [[10.16, 5.743, 2.551], [6.679, 11.249, 10.101], [12.672, 4.098, 3.503], [2.875, 7.512, 4.913], [6.02, 4.392, 12.705], [9.906, 6.755, 5.597], [4.651, 8.484, 13.11], [11.262, 9.991, 6.494], [4.185, 3.687, 9.525], [8.101, 4.573, 5.266], [1.951, 7.408, 9.344], [1.813, 4.904, 6.646], [12.779, 3.222, 0.798], [5.362, 2.988, 5.327], [11.334, 8.497, 13.625], [4.799, 7.602, 9.599], [10.096, 11.827, 2.624], [1.722, 2.532, 8.254], [11.669, 8.242, 2.419], [13.198, 0.198, 3.371], [10.941, 12.425, 5.245], [13.801, 8.904, 5.536], [8.4, 2.996, 10.991], [1.725, 9.972, 8.171], [0.349, 7.197, 13.05], [7.877, 13.686, 13.675], [9.847, 5.176, 13.72], [3.151, 5.403, 1.524], [10.674, 12.107, 12.371], [10.908, 1.853, 10.851], [12.445, 7.593, 8.54], [13.108, 1.446, 7.056], [1.525, 3.37, 4.266], [1.41, 9.514, 1.341], [6.752, 8.632, 6.51], [2.821, 11.127, 10.588], [6.245, 11.442, 13.58], [12.658, 10.611, 11.069], [0.283, 13.306, 13.63], [8.721, 9.55, 0.338], [13.095, 12.886, 9.418], [9.092, 9.864, 10.298], [1.478, 11.205, 4.194], [5.316, 1.855, 2.014], [11.666, 3.598, 8.073], [7.719, 4.666, 8.017], [13.563, 4.879, 11.582], [9.023, 1.204, 6.92], [11.237, 6.199, 10.61], [3.621, 12.572, 13.643], [6.608, 6.685, 2.668], [9.453, 1.813, 3.057], [7.704, 3.388, 1.095], [7.827, 12.711, 6.168], [5.513, 10.698, 3.246], [2.382, 2.784, 12.896], [3.225, 13.398, 2.997], [8.007, 7.339, 10.455], [1.184, 12.728, 6.549], [3.029, 13.859, 10.088], [7.282, 0.126, 10.462], [5.08, 13.072, 7.081]]}}, "run_times": ["a learned potential's quench at 0.5 K/ps in LAMMPS, 4 melts to a run, 4 runs (400 atoms): 5,359 to 6,259 s each on 4 vCPUs (AMD EPYC).", "a learned potential's quench of 6 small cells in LAMMPS (78 atoms): 231 s on 4 vCPUs (AMD EPYC).", "r²SCAN-D3 relaxation, 6 runs (77 to 83 atoms): 298 to 562 s each on 16 vCPUs (AMD EPYC, Intel Xeon).", "r²SCAN-D3 single point, 6 runs (77 to 83 atoms): 10 to 43 s each on 16 vCPUs (AMD EPYC, Intel Xeon).", "HSE06 single point, 6 runs (77 to 83 atoms): 60 to 78 s each on 16 vCPUs (Intel Xeon)."]}